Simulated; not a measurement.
{"molecule": "Ta(NH2)", "what": "How amidotantalum ionises, takes up an electron and breaks into ions, in the gas", "formula": "H2NTa", "ligands": {"NH2": "amido"}, "about": "Each species is calculated as one molecule in vacuum, in its lowest form found. Molecules are chosen to fill series, and some have never been made.", "series": ["The ions of M(NH2), in the gas", "The ions of TaX, in the gas", "The ions of TaFₙ(NH2), in the gas", "The ions of TaClₙ(NH2), in the gas", "The ions of Ta(NH2)ₙ, in the gas", "Ions by the loss of NH2 from M(NH2), in the gas", "Ions by the loss of X from TaX, in the gas", "Ions by the loss of NH2 from TaFₙ(NH2), in the gas", "Ions by the loss of NH2 from TaClₙ(NH2), in the gas", "Ions by the loss of NH2 from Ta(NH2)ₙ, in the gas"], "method": {"program": "PySCF 2.15.1, with density fitting. Our own code converges most of its orbitals, by direct minimisation, moves the atoms, and does some of its sums in a faster order.", "structures": "Relaxed in ωB97X-D3(BJ) and def2-TZVP (def2-SVP on C and H past 12 atoms), with core potentials beyond Kr, and with diffuse s and p functions for an anion. Differences of its forces gave the harmonic vibrations. Hirshfeld's charges and spins rest on spherical, spin-restricted Hartree–Fock atoms in their ground configurations, with fractional fillings.", "search": "A neutral's shapes, conformers and spins were searched with the learned potential OrbMol-v2, and then with DFT. Each ion was relaxed in its likely spins, first in def2-SVP, from the neutral's structure, from forms that the potential proposed and, with up to 8 atoms, from stretched and bent ones. It's the lowest form that any start reached, even if its bonds changed. Other isomers weren't searched for, and may lie lower.", "energies": "Differences of single points on those structures, with all electrons and scalar relativity (X2C), in x2c-TZVPPall with diffuse s, p and d functions (on H, x2c-TZVPall with a diffuse s). Each electronic state is the lowest found in ωB97X-D3(BJ), and the other methods start from it. Open shells are unrestricted, and so is a singlet where that was found to lower it. The main method is ωB97M-V, whose VV10 term is added after convergence, and B2GP-PLYP is a double hybrid. Each species has the spin that is lowest in ωB97M-V, unless all three other functionals put another lower. PBE0, and r²SCAN more so, tend to spread a hole or an extra electron too widely, which makes such ions too stable. An anion counts only if it holds its electron, in ωB97M-V and at its own structure, since the energy of one that doesn't depends on the basis.", "CCSD(T)": "On BHandHLYP's determinant of the same state, in x2c-QZVPPall with diffuse s to f functions (on H, x2c-TZVPPall with diffuse s and p). The empty orbitals are cut to the natural ones with fillings over about 10⁻⁴, and MP2 adds the rest. The valence is correlated, with the outer core of groups 1 to 12 and the filled d shell of groups 13 and 14. It isn't extrapolated to a complete basis.", "shared_terms": "Every method's value includes the same spin–orbit shift, from two-component X2C with Boettger's screening, in a split-valence basis, with 30% exact and 70% non-collinear Slater exchange, whose spin part is scaled where a transition metal's spin would otherwise change. In tests that scaling itself lowered a state by up to 0.14 eV (2% of an ionisation energy), and which states had it isn't recorded. The shift can also miss much of a degenerate level's lowering, which matters most in small radicals of heavy metals. Adiabatic values and thresholds are for 0 K, with the same unscaled zero-point energies. Vertical ones have none. An affinity is positive where the anion lies below the neutral.", "neutrals_whose_search_was_refined_in_PBE0-D3(BJ)_in_dft": ["NH2"]}, "checks_against_measurements": ["On 24 measured vertical ionisation energies of transition metals' compounds (d⁰ and d¹⁰ halides and oxides, metallocenes and two carbonyls), ωB97M-V is off by a mean of 0.22 eV (2.3%), which passes the limit of 5% that was set beforehand, as do its trends. It had no case like this one, so this counts as unchecked.", "On 23 measured adiabatic ionisation energies of transition metals' compounds (small oxides, carbonyls, Cp compounds and three monofluorides), ωB97M-V is off by a mean of 0.22 eV (2.9%), which passes the limit of 5% that was set beforehand, as do its trends. It had no case like this one, so this counts as unchecked.", "On 36 measured adiabatic electron affinities of transition metals' compounds (mostly oxides and carbonyls, with only two halides), ωB97M-V is off by a mean of 0.20 eV (9.8%), which passes the limit of 12% that was set beforehand, as do its trends. It had no case like this one, so this counts as unchecked.", "On 14 measured vertical detachment energies (two thirds of them of metal halides' closed-shell anions), ωB97M-V is off by a mean of 0.13 eV (2.7%), but that is too few to judge. It gave no value for 1 more. Its mean signed error is -2.0%, and its largest is 0.22 eV. Its differences between related molecules are 17% off, and 5 of the 5 that are clearly not zero have the right sign. The other methods' mean errors are PBE0-D3(BJ) 11.1% on 14, r²SCAN-D4 15.0% on 14, B2GP-PLYP-D3(BJ) 5.4% on 14, CCSD(T) 1.2% on 14.", "On 16 measured thresholds of dissociative ionisation (of halomethanes, three hydrides and three carbonyls), ωB97M-V is off by a mean of 0.25 eV (2.1%), which passes the limit of 3% that was set beforehand, as do its trends. It had no case like this one, so this counts as unchecked.", "Vertical affinities and the other thresholds have no check of their own."], "check_of_the_search": "120 of these molecules, of up to 25 atoms, were drawn at random and calculated again from other starts, with twice the search. Of 63 main-group ones, 59 kept their ionisation energies and adiabatic affinity within 0.05 eV (about 0.5% of an ionisation energy), and in 1 a value changed by over 0.2 eV or only one search found the ion. Of 57 with a transition metal, 54 kept their ionisation energies and adiabatic affinity within 0.05 eV (about 0.5% of an ionisation energy), and in none a value changed by over 0.2 eV or only one search found the ion.", "check_in_a_second_code": "Psi4 1.11 repeated ωB97M-V's single points for 56 small molecules drawn at random, from its own first guess and with no search for the electronic state. Of 99 adiabatic ionisation energies and affinities, 88 agree within 0.02 eV (about 0.2% of an ionisation energy, or 1% of an affinity), and 9 differ by over 0.1 eV. In 8 of those Psi4's total energies are the higher, as they would be if it stopped in a higher state. The median difference is 0.3 meV. ", "doubts": ["One determinant may give only part of the spin–orbit lowering of the free Ta, so thresholds that produce it may be too high.", "One determinant may give only part of the spin–orbit lowering of the free Ta⁺, so thresholds that produce it may be too high.", "One determinant may give only part of the spin–orbit lowering of the free Ta⁻, so thresholds that produce it may be too high.", "Some of these results are doubtful; see the notes after them."], "ionisation": {"vertical_ionisation_energy": {"eV": {"ωB97M-V": 7.05, "PBE0-D3(BJ)": 6.81, "r²SCAN-D4": 6.83, "B2GP-PLYP-D3(BJ)": 6.92, "CCSD(T)": 7.03}, "agreement": "They agree on its sign, and span 0.24 eV (3% of ωB97M-V's).", "of_which_eV": {"spin–orbit": 0.21}}, "adiabatic_ionisation_energy": {"eV": {"ωB97M-V": 7.0, "PBE0-D3(BJ)": 6.76, "r²SCAN-D4": 6.78, "B2GP-PLYP-D3(BJ)": 6.88, "CCSD(T)": 7.0}, "agreement": "They agree on its sign, and span 0.24 eV (3% of ωB97M-V's).", "of_which_eV": {"zero-point": 0.0, "spin–orbit": 0.21}}, "the_ion's_relaxation_from_the_neutral's_structure_in_ωB97M-V_eV": -0.05, "the_orbital_that_is_emptied_in_ωB97M-V": {"percent_on": {"Ta 6s": 81, "Ta 5d": 16}, "rms_radius_Å": 1.9, "without_that_electron_it_is_a": "quartet"}}, "attachment": {"vertical_electron_affinity": {"eV": {"ωB97M-V": 0.11, "PBE0-D3(BJ)": 0.26, "r²SCAN-D4": 0.2, "B2GP-PLYP-D3(BJ)": 0.09, "CCSD(T)": 0.24}, "agreement": "They agree on its sign, and span 0.17 eV (155% of ωB97M-V's).", "of_which_eV": {"spin–orbit": -0.26}}, "adiabatic_electron_affinity": {"eV": {"ωB97M-V": 0.16, "PBE0-D3(BJ)": 0.29, "r²SCAN-D4": 0.22, "B2GP-PLYP-D3(BJ)": 0.13, "CCSD(T)": 0.3}, "agreement": "They agree on its sign, and span 0.17 eV (106% of ωB97M-V's).", "of_which_eV": {"zero-point": 0.03, "spin–orbit": -0.26}}, "anion's_vertical_detachment_energy": {"eV": {"ωB97M-V": 0.23, "PBE0-D3(BJ)": 0.36, "r²SCAN-D4": 0.29, "B2GP-PLYP-D3(BJ)": 0.2, "CCSD(T)": 0.35}, "agreement": "They agree on its sign, and span 0.16 eV (70% of ωB97M-V's).", "of_which_eV": {"spin–orbit": -0.26}}, "the_ion's_relaxation_from_the_neutral's_structure_in_ωB97M-V_eV": -0.02, "the_extra_electron's_orbital_in_the_relaxed_anion_in_ωB97M-V": {"percent_on": {"Ta 5d": 99}, "rms_radius_Å": 1.5, "without_that_electron_it_is_a": "triplet"}}, "breaking": {"a_threshold_is": "The least energy that an electron has to bring, for two parts at rest in their lowest forms. An ion can appear later than that, since no barrier or rate of breaking is calculated, and attachment happens only at the molecule's resonances, which aren't calculated either. A negative threshold means that the step gives out energy. To break a bond into neutrals or an ion pair, an electron usually has to excite the molecule first, which can take several eV more than the energy given. Only the breaks that are listed were calculated, and another, such as one within a ligand or the loss of H2 or HX, may need less.", "breaks": [{"parts": [{"species": "Ta", "name": "tantalum atom", "spins": {"Ta": "quartet", "Ta⁺": "quintet", "Ta⁻": "quintet"}, "in_ωB97M-V_eV": {"adiabatic ionisation energy": 7.71, "adiabatic electron affinity": -0.22}}, {"species": "NH2", "name": "amino radical", "spins": {"NH2": "doublet", "NH2⁺": "triplet", "NH2⁻": "singlet"}, "in_ωB97M-V_eV": {"adiabatic ionisation energy": 11.11, "adiabatic electron affinity": 0.67}}], "thresholds": [{"bond dissociation energy at 0 K": "Ta(NH2) → Ta + NH2", "eV": {"ωB97M-V": 3.85, "PBE0-D3(BJ)": 3.98, "r²SCAN-D4": 4.12, "B2GP-PLYP-D3(BJ)": 3.9, "CCSD(T)": 3.9}, "agreement": "They agree on its sign, and span 0.27 eV (7% of ωB97M-V's).", "of_which_eV": {"zero-point": -0.13, "spin–orbit": -0.09}}, {"dissociative ionisation": "e⁻ + Ta(NH2) → Ta⁺ + NH2 + 2 e⁻", "eV": {"ωB97M-V": 11.57, "PBE0-D3(BJ)": 11.38, "r²SCAN-D4": 11.37, "B2GP-PLYP-D3(BJ)": 11.52, "CCSD(T)": 11.53}, "agreement": "They agree on its sign, and span 0.20 eV (2% of ωB97M-V's).", "of_which_eV": {"zero-point": -0.13, "spin–orbit": 0.12}, "dissociation_energy_of_Ta(NH2)⁺_into_these_in_ωB97M-V_eV": 4.56}, {"dissociative ionisation": "e⁻ + Ta(NH2) → Ta + NH2⁺ + 2 e⁻", "eV": {"ωB97M-V": 14.96, "PBE0-D3(BJ)": 15.08, "r²SCAN-D4": 15.2, "B2GP-PLYP-D3(BJ)": 14.98, "CCSD(T)": 15.02}, "agreement": "They agree on its sign, and span 0.24 eV (2% of ωB97M-V's).", "of_which_eV": {"zero-point": -0.19, "spin–orbit": -0.09}, "dissociation_energy_of_Ta(NH2)⁺_into_these_in_ωB97M-V_eV": 7.96}, {"dissociative attachment": "e⁻ + Ta(NH2) → Ta⁻ + NH2", "eV": {"ωB97M-V": 4.08, "PBE0-D3(BJ)": 3.84, "r²SCAN-D4": 3.9, "B2GP-PLYP-D3(BJ)": 4.11, "CCSD(T)": 3.92}, "agreement": "They agree on its sign, and span 0.27 eV (7% of ωB97M-V's).", "of_which_eV": {"zero-point": -0.13, "spin–orbit": 0.22}, "dissociation_energy_of_Ta(NH2)⁻_into_these_in_ωB97M-V_eV": 4.24}, {"dissociative attachment": "e⁻ + Ta(NH2) → Ta + NH2⁻", "eV": {"ωB97M-V": 3.18, "PBE0-D3(BJ)": 3.44, "r²SCAN-D4": 3.59, "B2GP-PLYP-D3(BJ)": 3.26, "CCSD(T)": 3.17}, "agreement": "They agree on its sign, and span 0.42 eV (13% of ωB97M-V's).", "of_which_eV": {"zero-point": -0.14, "spin–orbit": -0.09}, "dissociation_energy_of_Ta(NH2)⁻_into_these_in_ωB97M-V_eV": 3.35}, {"ion pair": "e⁻ + Ta(NH2) → Ta⁺ + NH2⁻ + e⁻", "eV": {"ωB97M-V": 10.9, "PBE0-D3(BJ)": 10.84, "r²SCAN-D4": 10.84, "B2GP-PLYP-D3(BJ)": 10.87, "CCSD(T)": 10.81}, "agreement": "They agree on its sign, and span 0.09 eV (1% of ωB97M-V's).", "of_which_eV": {"zero-point": -0.14, "spin–orbit": 0.12}}]}], "notes": ["In ωB97M-V the lowest dissociative ionisation here is e⁻ + Ta(NH2) → Ta⁺ + NH2 + 2 e⁻, at 11.57 eV. It's the lowest in the other methods too.", "In ωB97M-V the lowest dissociative attachment here is e⁻ + Ta(NH2) → Ta + NH2⁻, at 3.18 eV. It's the lowest in the other methods too."]}, "structures": [{"species": "Ta(NH2)", "spin": "triplet", "⟨S²⟩_in_ωB97M-V": 2.05, "spins_relaxed": ["singlet", "triplet", "quintet"], "electronic_energies_of_other_low_spins_over_this_one_eV": {"singlet": {"ωB97M-V": 0.32, "PBE0-D3(BJ)": 0.33, "r²SCAN-D4": 0.32, "B2GP-PLYP-D3(BJ)": 0.33, "note": "This is a mixture of spins (⟨S²⟩ is 1.05 in ωB97M-V), so the pure singlet's gap may differ much. It's probably about twice as large."}, "quintet": {"ωB97M-V": 0.51, "PBE0-D3(BJ)": 0.14, "r²SCAN-D4": 0.17, "B2GP-PLYP-D3(BJ)": 0.45}}, "starts_relaxed": {"by the learned potential": 42, "by DFT": 15}, "in_ωB97X-D3(BJ)": {"parts": [{"part": "Ta", "count": 1, "Hirshfeld_charge_e": 0.12, "Hirshfeld_spin": 1.94}, {"part": "NH2", "count": 1, "distances_Å": {"Ta–N": 1.938}, "Hirshfeld_charge_e": -0.12, "Hirshfeld_spin": 0.06}], "zero_point_energy_eV": 0.652, "harmonic_wavenumbers_cm⁻¹": "551 581 694 1565 3517 3605", "atoms_Å": "Ta 0.000 0.000 0.000; N -0.187 -1.824 0.626; H 0.452 -2.581 0.410; H -0.939 -2.161 1.218"}}, {"species": "Ta(NH2)⁺", "spin": "quartet", "⟨S²⟩_in_ωB97M-V": 3.76, "spins_relaxed": ["doublet", "quartet"], "electronic_energies_of_other_low_spins_over_this_one_eV": {"doublet": {"ωB97M-V": 0.09, "PBE0-D3(BJ)": 0.31, "r²SCAN-D4": 0.22, "B2GP-PLYP-D3(BJ)": 0.17, "note": "This is a mixture of spins (⟨S²⟩ is 1.18 in ωB97M-V), so the pure doublet's gap may differ much."}}, "starts_relaxed": {"by the learned potential": 20, "by DFT": 6}, "in_ωB97X-D3(BJ)": {"parts": [{"part": "Ta", "count": 1, "Hirshfeld_charge_e": 0.92, "Hirshfeld_spin": 2.97}, {"part": "NH2", "count": 1, "distances_Å": {"Ta–N": 1.893}, "Hirshfeld_charge_e": 0.08, "Hirshfeld_spin": 0.03}], "zero_point_energy_eV": 0.652, "harmonic_wavenumbers_cm⁻¹": "538 636 756 1534 3498 3563", "atoms_Å": "Ta 0.000 0.000 0.000; N -0.155 -1.775 0.639; H 0.486 -2.532 0.409; H -0.934 -2.128 1.191"}}, {"species": "Ta(NH2)⁻", "spin": "quartet", "⟨S²⟩_in_ωB97M-V": 3.81, "spins_relaxed": ["doublet", "quartet", "sextet"], "starts_relaxed": {"by the learned potential": 24, "by DFT": 7}, "in_ωB97X-D3(BJ)": {"parts": [{"part": "Ta", "count": 1, "Hirshfeld_charge_e": -0.7, "Hirshfeld_spin": 2.94}, {"part": "NH2", "count": 1, "distances_Å": {"Ta–N": 2.014}, "Hirshfeld_charge_e": -0.3, "Hirshfeld_spin": 0.06}], "zero_point_energy_eV": 0.617, "harmonic_wavenumbers_cm⁻¹": "347 451 559 1534 3488 3577", "atoms_Å": "Ta 0.000 0.000 0.000; N -0.187 -1.904 0.630; H 0.463 -2.656 0.419; H -0.945 -2.257 1.205"}}], "notes_on_the_results": {"doubts": ["In the reference determinant of B2GP-PLYP-D3(BJ), Ta(NH2) is a mixture of spins (⟨S²⟩ is 2.20, against 2.00 for a pure triplet), which makes B2GP-PLYP-D3(BJ) less sure.", "The doublet of Ta(NH2)⁺ lies too close to its quartet to be sure of its spin.", "The lowest state of Ta(NH2)⁺ at the neutral's structure differs from the neutral's by more than one electron's orbital, so a spectrum's first strong band may be another's.", "In the reference determinant of B2GP-PLYP-D3(BJ), Ta(NH2) at the anion's structure is a mixture of spins (⟨S²⟩ is 2.23, against 2.00 for a pure triplet), which makes B2GP-PLYP-D3(BJ) less sure."]}, "run_times": ["search over shapes, conformers and spins, with the learned potential OrbMol-v2 (4 atoms): 22 s on 4 vCPUs (AMD EPYC).", "ωB97X-D3(BJ) relaxations of a neutral species, with its vibrations, and its single points in four functionals and with spin–orbit coupling, and its ions at that structure, its Hartree–Fock orbitals and its dipole in small fields, in PySCF, 3 runs (1 to 4 atoms): 36 to 744 s each on 4 vCPUs (AMD EPYC).", "CCSD(T) in a quadruple-zeta basis, in PySCF, 9 runs (1 to 4 atoms): 9 to 300 s each on 4 vCPUs (AMD EPYC, Intel Xeon).", "search over the ions' shapes, conformers and spins, with the learned potential OrbMol-v2, 2 runs (3 to 4 atoms): 13 to 16 s each on 4 vCPUs (AMD EPYC, Intel Xeon).", "ωB97X-D3(BJ) relaxations of a cation, with its vibrations, and its single points in four functionals and with spin–orbit coupling, in PySCF, 3 runs (1 to 4 atoms): 22 to 343 s each on 4 vCPUs (AMD EPYC, Intel Xeon).", "ωB97X-D3(BJ) relaxations of an anion, with its vibrations, and its single points in four functionals and with spin–orbit coupling, in PySCF, 3 runs (1 to 4 atoms): 26 to 450 s each on 4 vCPUs (AMD EPYC, Intel Xeon)."]}